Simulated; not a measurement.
{"formula": "Ca2MgSn5", "space_group": "Pbam", "property": "relaxed structure and formation energy", "method": {"name": "r²SCAN", "program": "dft", "known_error": "On alloys and other crystals with few anions or none in our tests, it missed measured formation enthalpies by 0.05 eV per atom and volumes by 1.5% on average. Its competing phases and elements may have used any of our builds. Put on one zero, their energies agreed within 0.13 meV per atom in nine of ten, but about one magnetic run in fifty ended in another state."}, "notes": ["A learned potential took the relaxation's first steps, and DFT finished it. No distortion of lower symmetry was looked for, except any that an order of spins or orbitals brings, so the crystal may be unstable against one.", "The values with spin–orbit coupling rest on a further run, with no atom moved. All the others leave it out.", "The hull is built from a list of measured and predicted phases of these elements, in the same method. Most of those were relaxed by a learned potential and then loosely by DFT, which in a few left the potential's cell as it was.", "The states at the Fermi level are averaged over about 0.1 eV.", "A label such as Sn1 counts that element's sites, in the structure's order.", "The formation energy is relative to fcc Ca, hcp Mg and grey Sn.", "Our list of phases has no other structure of this formula, so none was compared.", "r²SCAN puts grey tin, the reference for Sn, about 0.1 eV per atom too far below white tin, the metal (against the real difference in Mehl et al., arXiv:2010.07168). So a metal's formation energy can be about 0.1 eV too high for each Sn atom, as our fit to measured intermetallics also finds, with a wide scatter. That changes its energy above the hull only where elemental Sn is a competing phase."], "structure": {"cell": {"a": 6.559, "b": 13.16, "c": 4.821}, "sites": [["Ca", "4g", 0.2218, 0.3676, 0], ["Mg", "2b", 0, 0, 0.5], ["Sn", "2d", 0, 0.5, 0.5], ["Sn", "4g", 0.2228, 0.1171, 0], ["Sn", "4h", 0.0148, 0.757, 0.5]], "relaxed_in": "r²SCAN", "before_relaxation": {"source": "a calculated one from the Alexandria database", "space_group": "Pbam", "cell": {"a": 6.587, "b": 13.173, "c": 4.867}, "sites": [["Ca", "4g", 0.2219, 0.3679, 0], ["Mg", "2b", 0, 0, 0.5], ["Sn", "2d", 0, 0.5, 0.5], ["Sn", "4g", 0.2224, 0.117, 0], ["Sn", "4h", 0.0193, 0.7557, 0.5]]}}, "values": {"formation_energy_eV_per_atom": -0.38, "energy_above_hull_meV_per_atom": 80, "cohesive_energy_eV_per_atom": 3.15, "band_gap_eV": 0.0, "states_at_fermi_level_per_eV_per_atom": 0.42, "unenhanced_sommerfeld_coefficient_mJ_per_K2_per_mol_of_atoms": 0.98, "density_g_per_cm3": 5.57, "volume_Å3_per_atom": 26.01, "magnetic_order": "none", "formation_energy_with_spin_orbit_eV_per_atom": -0.38, "band_gap_with_spin_orbit_eV": 0.0, "states_at_fermi_level_with_spin_orbit_per_eV_per_atom": 0.42, "dimensions_of_bonding": 3, "is_polar": false, "nearest_neighbours_Å": {"Mg–Sn": 3.2, "Ca–Sn": 3.28}, "neighbours": {"Ca": "10 Sn at 3.28 to 3.31 Å and 2 Mg at 3.49 Å", "Mg": "8 Sn (2 at 3.20, 4 at 3.21 and 2 at 3.28 Å) and 4 Ca at 3.49 Å", "Sn1": "2 Mg at 3.28 Å, 4 Ca at 3.31 Å and 6 Sn (2 at 3.38 and 4 at 3.39 Å) [cuboctahedron]", "Sn2": "2 Mg at 3.21 Å, 4 Ca (1 at 3.28, 1 at 3.29 and 2 at 3.30 Å) and 6 Sn (2 at 3.31, 2 at 3.39 and 2 at 3.49 Å) [cuboctahedron]", "Sn3": "1 Mg at 3.20 Å, 7 Sn at 3.28 to 3.49 Å and 4 Ca at 3.30 Å [cuboctahedron]"}, "lowest_mixture_of_other_formulas": [{"formula": "CaSn2", "space_group": "R-3m", "share_of_atoms": 0.75, "formation_energy_eV_per_atom": -0.548, "structure_is_by_analogy": true}, {"formula": "Mg2Sn", "space_group": "Fm-3m", "share_of_atoms": 0.188, "formation_energy_eV_per_atom": -0.26, "structure_is_from": "the Materials Project"}, {"formula": "Sn", "share_of_atoms": 0.062}], "energy_above_that_mixture_meV_per_atom": 80}, "notes_on_the_results": {"notes": ["The relaxed crystal is itself among the listed phases, one from Alexandria.", "No moments survive from a start with parallel spins."]}, "run_times": {"relaxation_and_ground_state": ["The learned potential PET-MAD, first guess at the structure, which DFT may not use (16 atoms): 12 s on 4 vCPUs (Intel Xeon).", "r²SCAN single point, 2 runs (16 atoms): 24 s (80 k-points, light settings) and 34 s (24 k-points, spin-polarised) on 4 vCPUs (Intel Xeon).", "r²SCAN single point, 2 runs (16 atoms): 8 s (80 k-points, spin-polarised, light settings) and 19 s (216 k-points) on 16 vCPUs (AMD EPYC).", "r²SCAN relaxation, 2 runs (16 atoms): 20 s (216 k-points, 6 steps) and 22 s (96 k-points, 8 steps) on 16 vCPUs (AMD EPYC).", "r²SCAN single point with band energies (16 atoms, 96 k-points, bands at 107 k-points): 43 s on 16 vCPUs (Intel Xeon).", "r²SCAN single point with density of states (16 atoms, 64 k-points, 512-point k-mesh for the density of states): 15 s on 16 vCPUs (AMD EPYC).", "r²SCAN+SOC single point with density of states (16 atoms, 64 k-points, 512-point k-mesh for the density of states): 81 s on 16 vCPUs (Intel Xeon).", "Together these used 60 vCPU-minutes."]}}